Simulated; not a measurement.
{"formula": "CaEuSe2", "space_group": "R-3m", "property": "magnetic ground state among collinear orders", "method": {"name": "r²SCAN+rVV10", "program": "dft", "known_error": "On compounds whose moments are Eu's in our tests, it told rightly whether a magnet has a net moment or is an antiferromagnet in 40 of 65, gave a net moment to 25 of the 51 antiferromagnets, and gave moments to all 6 that have no magnetic order. Its competing phases and elements may have used any of our builds. Put on one zero, their energies agreed within 0.13 meV per atom in nine of ten, but about one magnetic run in fifty ended in another state."}, "notes": ["The moments are spins alone, and a site's is that within a sphere whose radius is about 0.4 of its atom's shortest bond.", "The polarisation is averaged over about 0.1 eV.", "r²SCAN can make the volume of a compound of divalent Eu 5% too small."], "caution": "Some of these results are doubtful; see the notes after them.", "structure": {"cell": {"a": 4.244, "c": 20.806}, "sites": [["Ca", "3a", 0, 0, 0], ["Eu", "3b", 0, 0, 0.5], ["Se", "6c", 0, 0, 0.2527]], "relaxed_in": "r²SCAN+rVV10", "starting_structure": "a calculated one from the Alexandria database"}, "values": {"magnetic_order": "ferromagnetic", "kind_of_order_is_decided_in_this_method": false, "net_moment_μB_per_formula_unit": 7.0, "magnetisation_T": 0.75, "site_moments_μB": {"Eu": 6.83, "Se": -0.04}, "spin_polarisation_at_fermi_level_percent": 99, "whole_band_gap_of_the_insulating_spin_eV": 2.46, "list_of_orders": [{"order": "parallel spins", "energy_meV_per_magnetic_atom": 0}, {"order": "spins opposed in none of the Eu–Eu pairs at 4.24 Å and half at 7.35 Å", "energy_meV_per_magnetic_atom": 3.0}, {"order": "spins opposed in 1/3 of the Eu–Eu pairs at 4.24 Å and 5/12 at 7.35 Å", "energy_meV_per_magnetic_atom": 9.7}, {"order": "spins opposed in 2/3 of the Eu–Eu pairs at 4.24 Å and 2/3 at 7.35 Å", "energy_meV_per_magnetic_atom": 15.7}]}, "ground_state": {"method": "r²SCAN+rVV10", "program": "dft", "energy_above_hull_meV_per_atom": 12}, "notes_on_the_results": {"notes": ["By their coarse meshes of k-points, the list's energies can be several meV off.", "The magnetic order is undecided, since the lowest states are too close to rank with confidence. One of them has opposed spins and no net moment, and the values are for another.", "This is the lowest state found from ten collinear starts. The list's distances and energies, per Eu, are from rougher runs with fewer k-points, on the structure relaxed from parallel spins. With the full k-points, and relaxed only where that promised a gain, the best other state lies 3.1 meV per Eu higher. The list leaves out further states, from +16.2 up.", "It is a half-metal, with its gap in the minority spin. r²SCAN puts europium's filled 4f states too high, which often closes a gap, and then makes its magnetic order and spin polarisation unreliable. In that functional the crystal's electrons nearly fill whole bands, so the real one may well be a semiconductor.", "r²SCAN+rVV10 can choose the wrong magnetic order in a metal."]}}